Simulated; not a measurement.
{"formula": "ScTi2PtN", "space_group": "I4/mcm", "property": "plasma frequency and Fermi velocity", "method": {"name": "r²SCAN", "program": "The DFT code and BoltzTraP2 26.3.1", "known_error": "In our tests on 28 metals, its plasma frequencies missed the measured ones by 13% in the median and were mostly too high, most of all in the magnets Fe and FeSn, at 1.7 and 2.6 times the measured."}, "notes": ["BoltzTraP2 interpolated the bands from 330 irreducible k-points. The sums over the Fermi surface are at 300 K, without spin–orbit coupling. The plasma frequency is Drude's, unscreened. All electrons are taken to have one mean free path λ, which isn't calculated. Correlations that make electrons heavier are left out."], "values": {"plasma_frequency_eV": 2.39, "rms_fermi_velocity_1e5_m_per_s": 3.37, "resistivity_times_mean_free_path_1e-16_ohm_m2": 30.3, "lowest_plasma_frequency_eV": 2.08, "highest_plasma_frequency_eV": 2.91, "resistivity_times_mean_free_path_along_best_axis_1e-16_ohm_m2": 21.9, "resistivity_times_mean_free_path_along_worst_axis_1e-16_ohm_m2": 37.5}, "structure": {"cell": {"a": 5.729, "c": 8.799}, "sites": [["Sc", "4a", 0, 0, 0.25], ["Ti", "8h", 0.1878, 0.6878, 0], ["Pt", "4b", 0, 0.5, 0.25], ["N", "4c", 0, 0, 0]], "relaxed_in": "r²SCAN", "starting_structure": "a calculated one, made by putting other elements into a structure from the Materials Project or the Crystallography Open Database and relaxing it with the learned potential PET-OMat"}, "ground_state": {"method": "r²SCAN", "program": "dft", "energy_above_hull_meV_per_atom": 0, "magnetic_order": "none"}, "notes_on_the_results": {"notes": ["The plasma frequency is 2.08 eV in the ab plane and 2.91 along c, with a root mean square of 2.39. On their own k-mesh, these sums have 0.28 states per eV and atom at the Fermi level.", "The resistivity times λ is 37.5 × 10⁻¹⁶ Ω m² in the ab plane and 21.9 along c, with a harmonic mean of 30.3."]}, "run_times": {"this_property": ["r²SCAN single point with band energies (10 atoms, 7×7×7 k-mesh, bands at 59 k-points): 17 s on 4 vCPUs (AMD EPYC).", "r²SCAN single point with band energies, 4 runs (10 atoms, 7×7×7 k-mesh): from 9 s (bands at 153 k-points) to 13 s (bands at 320 k-points) on 16 vCPUs (AMD EPYC), summing to 45 s.", "BoltzTraP2, band interpolation and Boltzmann transport, 3 runs (10 atoms, 8 bands): from 3 s (59 irreducible k-points) to 4 s (330 irreducible k-points) on 4 vCPUs (Intel Xeon), summing to 10 s.", "Together these used 14 vCPU-minutes."]}}